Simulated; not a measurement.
{"fragment": "O2", "formula": "O2", "covered_by": "acac*, 3 in the cell, or 1.9 a nm²", "abbreviations": {"acac": "acetylacetonate, C5H7O2"}, "face": "Ir(111)", "about": "Part of a network of reactions for the thermal atomic layer deposition of Ir on itself. The slab was cut from the crystal at rev-vdW-DF2's lattice (a = 3.859 Å), and is 11.1 Å thick, with its lowest 67% of atoms held. In rev-vdW-DF2's tests of this slab with Cl, CO and an adatom, a finer k-mesh than the energies' moved an energy of adsorption by up to 0.02 eV (1.0%), a wider cell (where the site was the same) by 0.05 eV (2.3%), and more held layers by 0.06 eV (2.9%), where the percentages are of those energies' mean size.", "method": "Plane-wave PAW DFT in our DFT code. rev-vdW-DF2 made the structures and vibrations, from starts that learned potentials proposed, and r²SCAN+rVV10, optB88-vdW and RPBE are single points on those structures. optB88-vdW is close kin to rev-vdW-DF2, so their agreement shows little. RPBE has no dispersion, so it binds large fragments too weakly, to the slab and to each other. A star marks what is adsorbed. Energies are electronic, with no zero-point energy unless they say so. PET-MAD ran with D3 dispersion. The slab is Ir150, with its lowest 100 atoms held, in a cell of 1.61 nm² by 30 Å, with a dipole correction. Its k-mesh is 2×2 shifted for structures and 3×3 shifted for energies, which are extrapolated from a Gaussian smearing of 0.2 eV. Each energy had a search for lower electronic states. rev-vdW-DF2's also tested for a magnet, and the other methods have spin only where it found one. In a bond or a structure the slab's atoms are marked (s) and the layer's (l), and z is from the slab's highest atom under the layer alone. Atoms count as bonded within 1.22 times the sum of their covalent radii plus 0.1 Å, and hollows of different stacking aren't told apart. Wavenumbers are with the slab held still, so by the reduced mass the stretch of a bond to one of its atoms is too low, by up to about half where that atom is much the lighter. The layer is held still too, so the stretch of a heavy atom's bond to one of its light atoms can be several times too low. The layer's copies are spectators, and whatever the equation names is added to them. Every structure has that same count, which stay whole on the slab but are arranged anew, and its energy is taken against the layer alone, as its own search arranged it, which needn't be the lowest way. What is added can squeeze the spectators into the rest of a small cell, which can cost more than on a wide face at this coverage. Only a metal atom that is added, bare or in a complex, may bond to spectators, and not if one of its ligands is their like. Any other bond to one counts as another species, and so as another step. Whether such a layer would form, or last at a process's temperature, isn't tested here.", "the_layer_alone_in_rev-vdW-DF2": {"copies_by_their_bonds": {"C to 1 Ir (×2); O to 1 Ir (×2)": 3}}, "known_errors": ["Against 9 binding energies of H, O and small molecules on Ru, Rh and Ir, derived from measurements, the mean absolute error was 0.33 eV (29% of the mean size) in rev-vdW-DF2, 0.49 (43%) in r²SCAN+rVV10, 0.33 (29%) in optB88-vdW and 0.29 (25%) in RPBE. In rev-vdW-DF2, all of them were too strong. RPBE's error is mostly that of NH₃ and two alkanes, which it binds too weakly or not at all. In rev-vdW-DF2, 7 differences between them of over 0.2 eV (0.61 on average) were 25% off, and 100% had the right sign. So rev-vdW-DF2 missed our pass mark (0.2 eV and 25%, with differences under 50% off and 85% right in sign). Trends between faces are barely tested. No measured case had a halogen, a precursor or a large ligand, or was on Mo or a compound.", "That check is of clean faces. Among spectators only two values were checked, water's binding among O on Ru and CO's barrier to burning among O on Rh (with 0.44 of a layer, against the measured 0.5), and the mean absolute error was 0.18 eV (20% of the mean size) in rev-vdW-DF2, 0.33 (37%) in r²SCAN+rVV10, 0.18 (21%) in optB88-vdW and 0.27 (30%) in RPBE. These are too few for a pass.", "A lower arrangement may exist. A fragment that is no step's reactant has seldom had such a start.", "Of 161 random states and tops on covered faces, a search twice as long from another seed found one lower by over 0.1 eV for 29 (18%), by 1.12 eV at most, and only a higher one for 25. It found one for 1 of the 2 that had none.", "In 14 random cases with no spin in the narrower cells, VASP's r²SCAN+rVV10 gave the saddles' heights over their two ends within 0.008 eV of this program's on average (1.0% of their mean size), and 0.04 eV at worst."], "search": "The learned potential PET-MAD relaxed 56 starts, and then 32 changes to the lowest. The starts brought the free molecule down onto the layer or into a hole in it, or took its poses from the clean face, so a lower form may lie behind a barrier. Another learned potential relaxed the lowest again. DFT relaxed 4 of the proposed structures.", "reaction": "O2(g) → O2*", "its_energy_eV": {"covered": {"rev-vdW-DF2": -1.88, "r²SCAN+rVV10": -1.87, "optB88-vdW": -1.92, "RPBE": -0.9, "range": "1.02 eV, 62% of their mean size (0.05 eV without RPBE)", "signs": "agree"}, "clean": {"rev-vdW-DF2": -1.59, "r²SCAN+rVV10": -1.55, "optB88-vdW": -1.61, "RPBE": -0.87}}, "rise_from_the_clean_face_eV": {"rev-vdW-DF2": -0.29, "r²SCAN+rVV10": -0.32, "optB88-vdW": -0.31, "RPBE": -0.04, "range": "0.28 eV, 117% of their mean size (0.03 eV without RPBE)", "signs": "agree"}, "in_rev-vdW-DF2": {"bonded": "O to 1 Ir (×2)", "bonded_on_the_clean_face": "O to 1 Ir (×2)", "bonds_to_the_slab_Å": {"O1–Ir(s)": [1.98], "O2–Ir(s)": [1.99]}, "own_bonds_Å": {"O1–O2": 1.45}, "bader_charge_e": -0.81, "bader_charges_e": {"O1": -0.4, "O2": -0.41}, "work_function_eV": {"the_layer_alone": 4.07, "with_it": 4.2}, "wavenumbers_cm-1": "179 252 289 423 571 612", "to_the_nearest_spectators_Å": ["O2–H(l) 2.47", "O2–C(l) 2.53", "O1–H(l) 2.73"], "structure_Å": "O1 0.00 0.00 1.88; O2 -1.45 -0.01 1.87; Ir(s) 0.62 -0.04 0.01; Ir(s) -2.04 -0.01 -0.03; H(l) -2.97 1.52 3.07; C(l) -2.24 -2.30 2.60; H(l) 1.95 -1.78 2.58"}, "notes": ["Some of the clean face's values are from a cell of another width."], "doubts": ["Some of these results are doubtful; see the notes after them."], "notes_on_the_results": {"doubts": ["In rev-vdW-DF2 1 of 4 starts of O2* didn't stay as they were. The lowest of those became 2 O*, 1.06 eV below the given state, which may be short-lived."]}, "run_times": ["a search for a fragment's layers with the learned potential PET-MAD (276 atoms): 7,503 s on 16 vCPUs (AMD EPYC).", "anneals by molecular dynamics, and relaxations with a learned potential, and not DFT (192 atoms): 112 s on one shared H100.", "relaxations with a learned potential, and not DFT, 2 runs (192 to 194 atoms): 2 to 3 s each on one shared H100.", "rev-vdW-DF2 relaxation of a slab in our DFT code, 8 runs (192 to 194 atoms): 478 to 2,954 s each on 16 vCPUs (AMD EPYC, Intel Xeon).", "a run of our DFT code that needed more memory, 3 runs (192 to 194 atoms): 279 to 406 s each on 16 vCPUs (AMD EPYC).", "rev-vdW-DF2 single point on a slab in our DFT code, with a search for lower electronic states, 3 runs (192 to 194 atoms): 755 to 2,551 s each on 32 vCPUs (AMD EPYC, Intel Xeon).", "a search for a fragment's poses with the learned potential PET-MAD (152 atoms): 382 s on 16 vCPUs (Intel Xeon).", "a search for a fragment's poses among spectators with the learned potential PET-MAD (194 atoms): 562 s on 16 vCPUs (AMD EPYC).", "r²SCAN+rVV10 single point on a slab in our DFT code, with a search for lower electronic states, 2 runs (192 to 194 atoms): 957 to 1,388 s each on 16 vCPUs (AMD EPYC, Intel Xeon).", "optB88-vdW single point on a slab in our DFT code, with a search for lower electronic states, 2 runs (192 to 194 atoms): 366 to 373 s each on 16 vCPUs (AMD EPYC, Intel Xeon).", "RPBE single point on a slab in our DFT code, with a search for lower electronic states, 2 runs (192 to 194 atoms): 241 to 283 s each on 16 vCPUs (AMD EPYC).", "rev-vdW-DF2 single point on a slab in our DFT code, with a search for lower electronic states (192 atoms): 160 s on 16 vCPUs (AMD EPYC).", "rev-vdW-DF2 force constants of an adsorbate by finite differences in our DFT code (194 atoms): 1,414 s on 16 vCPUs (Intel Xeon)."]}